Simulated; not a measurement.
{"formula": "RbCr3S5", "space_group": "C2/m", "property": "surface energy and band edges", "of": {"face": "(0 0 1)", "terminations": ["half a plane of Cr, with S at 0.87 Å beneath it as cut", "half a plane of Cr, with S at 0.82 Å beneath it as cut"]}, "method": {"name": "r²SCAN on a slab, with HSE06 for the band edges that are marked so", "program": "dft", "known_error": "Magnets with a gap are untested, and on ten faces of other crystals ionisation energies were on average 0.8 eV too low in r²SCAN and 0.4 eV off in HSE06, and up to 1.7 and 1.1 too low."}, "notes": ["The slab was started in the crystal's magnetic order, and no other was tried at the face.", "The band edges are the crystal's own, and leave out the face's states in the gap, which either side may hold.", "The moments are sizes, for each element's outermost atoms, however deep those lie. Each is within a sphere whose radius is about 0.4 of its atom's shortest bond, so a change in that bond at the face changes the value by that alone.", "The cut leaves half of one plane on each side, and a face that ends in a whole plane can have very different values.", "The cut breaks 11.6 Rb–S (3.44 to 3.47 Å) and 8.7 Cr–S (2.39 to 2.48 Å) bonds per nm², for the two new faces together.", "The slab's two sides differ, so its energy and stress are their means, and any pair of numbers is in the order of the terminations.", "The slab's atoms weren't shaken in DFT, so any distortion that orders the orbitals at the face may have been missed. In our tests with a U on six faces whose ions have a choice of orbitals, shaking lowered two surface energies, by 12 and 23%.", "The slab is bare and stoichiometric. A learned potential (PET-OMat) chose its cut and starting positions, from which r²SCAN relaxed it, with its middle held. A reconstruction may have been missed.", "The remaining notes are on the crystal's structure and ground state.", "r²SCAN can choose the wrong magnetic order, or give one to a crystal that really has none."], "caution": "Some of these results are doubtful; see the notes after them.", "values": {"mean_surface_energy_J_per_m2": 0.79, "ionisation_energy_eV": [4.47, 4.52], "electron_affinity_eV": [3.12, 3.18], "ionisation_energy_hse06_eV": [4.79, 4.87], "electron_affinity_hse06_eV": [2.67, 2.76], "filled_surface_states_above_valence_top_eV": 0.45, "empty_surface_states_below_conduction_bottom_eV": 0.52, "mean_tensile_surface_stress_averaged_over_directions_N_per_m": -0.1, "outer_atoms_move_out_from_slab_middle_A": [{"Cr": -0.58}, {"Cr": -0.66}], "moment_within_spheres_of_topmost_atoms_μB": [{"Cr": 2.66}, {"Cr": 2.56}], "their_moment_within_spheres_in_the_crystal_μB": [{"Cr": 2.71}, {"Cr": 2.71}]}, "structure": {"cell": {"a": 19.538, "b": 3.533, "c": 12.197, "beta": 123.03}, "sites": [["Rb", "4i", 0.246, 0, 0.3332], ["Cr", "2a", 0, 0, 0], ["Cr", "2c", 0, 0, 0.5], ["Cr", "4i", 0.3363, 0, 0.1112], ["Cr", "4i", 0.486, 0, 0.731], ["S", "4i", 0.0755, 0, 0.8936], ["S", "4i", 0.0912, 0, 0.4175], ["S", "4i", 0.2427, 0, 0.8836], ["S", "4i", 0.4207, 0, 0.8476], ["S", "4i", 0.425, 0, 0.3494]], "relaxed_in": "r²SCAN", "starting_structure": "a calculated one from the Materials Project", "slab": {"atoms": 144, "thickness_A": 40.9, "surface_cell": {"a": 7.07, "b": 9.93, "gamma": 100.3}}}, "ground_state": {"method": "r²SCAN", "program": "dft", "energy_above_hull_meV_per_atom": 0, "magnetic_order": "antiferromagnetic", "kind_of_order_is_decided_in_this_method": false}, "notes_on_the_results": {"notes": ["The slab has a gap of at most 0.4 eV. That may be because its faces have states of their own or charge passes between them, but also because its d or f electrons have filled other orbitals than in the crystal, so all its values are doubtful.", "Another cut of this face, which the learned potential puts about as low or lower, wasn't calculated to the end or failed a check.", "The remaining notes are on the crystal's structure and ground state.", "The magnetic order is undecided, since the lowest states are too close to rank with confidence.", "In its magnetic order, a distortion shifts atoms by up to 0.03 Å, which is averaged out in the structure that is given.", "Without a U, the gap in r²SCAN of a compound with moments on an open d shell can be several times too narrow."]}, "run_times": {"this_property": ["The learned potential PET-OMat, first guess at the structure, which DFT may not use (36 atoms): 9 s on 4 vCPUs (Intel Xeon).", "The learned potential PET-OMat, screening and relaxations of candidate slabs, 4 runs: from 1.8 min (at most 96 atoms, 1 face) to 4.3 min (at most 200 atoms, 7 faces) on 16 vCPUs, summing to 12 min.", "r²SCAN single point, 26 runs (spin-polarised): from 16 s (36 atoms, 18 k-points) to 9.8 min (108 atoms, 48 k-points, cell with vacuum) on 16 vCPUs (AMD EPYC), summing to 81 min.", "r²SCAN single point, 2 runs (spin-polarised): 4.1 min (72 atoms, 192 k-points) and 11 min (144 atoms, 48 k-points, cell with vacuum) on 32 vCPUs.", "r²SCAN single point, 2 runs (spin-polarised): 4.2 min (36 atoms, 336 k-points) and 8.9 min (72 atoms, 48 k-points, cell with vacuum) on 16 vCPUs.", "r²SCAN single point (36 atoms, 80 k-points, spin-polarised): 4 s on one H100 GPU.", "r²SCAN relaxation in a fixed cell, 2 runs (72 atoms, spin-polarised, cell with vacuum): 1.8 min (5 k-points, 5 steps) and 4.8 min (22 k-points, 4 steps) on 16 vCPUs (AMD EPYC).", "r²SCAN relaxation in a fixed cell, 2 runs (spin-polarised, cell with vacuum, 5 steps): 6.3 min (108 atoms, 22 k-points) and 6.9 min (144 atoms, 12 k-points) on 32 vCPUs (AMD EPYC).", "r²SCAN relaxation in a fixed cell, 5 runs (spin-polarised, cell with vacuum): from 76 s (72 atoms, 5 k-points, 4 steps) to 4.8 min (108 atoms, 7 k-points, 5 steps) on 16 vCPUs (AMD EPYC), summing to 14 min.", "HSE06 single point with band energies (36 atoms, 12 k-points, bands at 5 k-points, spin-polarised): 96 s on 32 vCPUs (AMD EPYC).", "r²SCAN single point with band energies, 4 runs (spin-polarised): from 12 s (36 atoms, 12 k-points, bands at 1 k-point) to 14 min (144 atoms, 12 k-points, bands at 17 k-points, cell with vacuum) on 16 vCPUs (AMD EPYC), summing to 31 min.", "HSE06 single point, 4 runs (72 atoms, spin-polarised, cell with vacuum): from 12 min (5 k-points) to 15 min (6 k-points) on 16 vCPUs (AMD EPYC), summing to 54 min.", "Together these used 72 vCPU-hours and 4 s of an H100.", "These runs were for 6 cuts of its faces together."]}}